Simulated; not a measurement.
{"formula": "MnAsO4", "space_group": "P2_1/c", "property": "infrared spectrum", "method": {"name": "r²SCAN+U (U = 1.7 eV on Mn), from the harmonic vibrations at Γ and the Born charges, with those charges from Berry phases, and with the electronic permittivity in HSE06", "program": "dft", "known_error": "In our tests of r²SCAN on 200 measured infrared and Raman lines of 41 crystals, half of the frequencies were within 1.6% and nine in ten within 7%, soft ones worst, but no intensity was compared with a measurement; none of those tests was on a magnet."}, "notes": ["In our tests HSE06's electronic permittivity was 5% below the measured one in MnO, and 7 to 25% below PBEsol+U's in four oxides.", "By symmetry, the optical modes are 15Ag + 15Bg, seen in Raman spectra alone; and 20Au + 19Bu, seen in infrared spectra alone.", "Only a few kinds of bond are examined in naming a mode's motion, so it may also stretch others.", "The lines are at their harmonic, transverse frequencies. Stability away from Γ wasn't calculated. Intensities are areas, averaged over directions and for a mole of the formula as it's written. A relative one has the largest as 100, and is null where symmetry forbids the line. Brackets give the direction of the field that is absorbed. Only the main shares of the kinetic energy are given.", "The remaining notes are on the crystal's structure and ground state.", "In our tests on oxides, the gap in r²SCAN with a U missed measured ones by 0.5 eV on average, and was about as often too wide as too narrow.", "r²SCAN+U can choose the wrong magnetic order, or give one to a crystal that really has none."], "structure": {"cell": {"a": 4.806, "b": 8.964, "c": 7.993, "beta": 122.96}, "sites": [["Mn", "2a", 0, 0, 0], ["Mn", "2d", 0.5, 0, 0.5], ["As", "4e", 0.1825, 0.18, 0.7186], ["O", "4e", 0.1438, 0.1303, 0.2273], ["O", "4e", 0.1734, 0.6238, 0.9871], ["O", "4e", 0.2458, 0.1225, 0.9367], ["O", "4e", 0.4871, 0.6209, 0.7858]], "relaxed_in": "r²SCAN+U (U = 1.7 eV on Mn)", "starting_structure": "a measured one from the Crystallography Open Database"}, "values": {"infrared_active_lines": 39, "strongest_line_cm-1": 739, "its_intensity_km_per_mol": 974, "total_intensity_km_per_mol": 4824, "highest_polar_longitudinal_frequency_cm-1": 963, "lines": [{"frequency_cm-1": 57, "symmetry": "Au (∥ b)", "relative_intensity": 0, "raman_active": false, "kinetic_energy": "O 36%, Mn 32%, As 32%"}, {"frequency_cm-1": 93, "symmetry": "Au (∥ b)", "relative_intensity": 1, "raman_active": false, "kinetic_energy": "Mn 78%"}, {"frequency_cm-1": 107, "symmetry": "Bu (⊥ b)", "relative_intensity": 4, "raman_active": false, "kinetic_energy": "Mn 86%"}, {"frequency_cm-1": 113, "symmetry": "Ag", "relative_intensity": null, "raman_active": true, "kinetic_energy": "As 51%, O 49%"}, {"frequency_cm-1": 126, "symmetry": "Au (∥ b)", "relative_intensity": 0, "raman_active": false, "kinetic_energy": "As 48%, O 29%, Mn 23%"}, {"frequency_cm-1": 133, "symmetry": "Au (∥ b)", "relative_intensity": 0, "raman_active": false, "kinetic_energy": "Mn 56%, O 42%"}, {"frequency_cm-1": 136, "symmetry": "Ag", "relative_intensity": null, "raman_active": true, "kinetic_energy": "As 52%, O 48%"}, {"frequency_cm-1": 141, "symmetry": "Bg", "relative_intensity": null, "raman_active": true, "kinetic_energy": "As 51%, O 49%"}, {"frequency_cm-1": 149, "symmetry": "Bu (⊥ b)", "relative_intensity": 0, "raman_active": false, "kinetic_energy": "As 41%, O 41%, Mn 18%"}, {"frequency_cm-1": 169, "symmetry": "Bu (⊥ b)", "relative_intensity": 1, "raman_active": false, "kinetic_energy": "Mn 50%, O 44%"}, {"frequency_cm-1": 170, "symmetry": "Bg", "relative_intensity": null, "raman_active": true, "kinetic_energy": "O 72%, As 28%"}, {"frequency_cm-1": 190, "symmetry": "Bu (⊥ b)", "relative_intensity": 3, "raman_active": false, "kinetic_energy": "O 58%, Mn 30%"}, {"frequency_cm-1": 205, "symmetry": "Au (∥ b)", "relative_intensity": 0, "raman_active": false, "kinetic_energy": "O 62%, Mn 38%"}, {"frequency_cm-1": 212, "symmetry": "Bg", "relative_intensity": null, "raman_active": true, "kinetic_energy": "O 57%, As 43%"}, {"frequency_cm-1": 212, "symmetry": "Au (∥ b)", "relative_intensity": 6, "raman_active": false, "kinetic_energy": "O 54%, Mn 42%"}, {"frequency_cm-1": 217, "symmetry": "Ag", "relative_intensity": null, "raman_active": true, "kinetic_energy": "As 58%, O 42%"}, {"frequency_cm-1": 226, "symmetry": "Bu (⊥ b)", "relative_intensity": 0, "raman_active": false, "kinetic_energy": "O 85%"}, {"frequency_cm-1": 227, "symmetry": "Bu (⊥ b)", "relative_intensity": 5, "raman_active": false, "kinetic_energy": "Mn 55%, O 39%"}, {"frequency_cm-1": 235, "symmetry": "Ag", "relative_intensity": null, "raman_active": true, "kinetic_energy": "O 82%, As 18%"}, {"frequency_cm-1": 239, "symmetry": "Bg", "relative_intensity": null, "raman_active": true, "kinetic_energy": "O 62%, As 38%"}, {"frequency_cm-1": 247, "symmetry": "Bg", "relative_intensity": null, "raman_active": true, "kinetic_energy": "O 70%, As 30%"}, {"frequency_cm-1": 251, "symmetry": "Au (∥ b)", "relative_intensity": 4, "raman_active": false, "kinetic_energy": "O 55%, Mn 33%"}, {"frequency_cm-1": 252, "symmetry": "Ag", "relative_intensity": null, "raman_active": true, "kinetic_energy": "O 96%"}, {"frequency_cm-1": 262, "symmetry": "Bu (⊥ b)", "relative_intensity": 0, "raman_active": false, "kinetic_energy": "Mn 58%, O 35%"}, {"frequency_cm-1": 278, "symmetry": "Au (∥ b)", "relative_intensity": 0, "raman_active": false, "kinetic_energy": "O 75%, Mn 17%"}, {"frequency_cm-1": 281, "symmetry": "Bu (⊥ b)", "relative_intensity": 12, "raman_active": false, "kinetic_energy": "Mn 53%, O 36%"}, {"frequency_cm-1": 284, "symmetry": "Au (∥ b)", "relative_intensity": 11, "raman_active": false, "kinetic_energy": "O 60%, Mn 29%"}, {"frequency_cm-1": 305, "symmetry": "Au (∥ b)", "relative_intensity": 7, "raman_active": false, "kinetic_energy": "Mn 62%, O 34%"}, {"frequency_cm-1": 315, "symmetry": "Bg", "relative_intensity": null, "raman_active": true, "kinetic_energy": "O 93%"}, {"frequency_cm-1": 325, "symmetry": "Ag", "relative_intensity": null, "raman_active": true, "kinetic_energy": "O 81%, As 19%"}, {"frequency_cm-1": 333, "symmetry": "Bu (⊥ b)", "relative_intensity": 1, "raman_active": false, "kinetic_energy": "O 81%, Mn 16%"}, {"frequency_cm-1": 345, "symmetry": "Bu (⊥ b)", "relative_intensity": 14, "raman_active": false, "kinetic_energy": "O 52%, As 35%"}, {"frequency_cm-1": 346, "symmetry": "Au (∥ b)", "relative_intensity": 8, "raman_active": false, "kinetic_energy": "O 50%, As 37%"}, {"frequency_cm-1": 356, "symmetry": "Ag", "relative_intensity": null, "raman_active": true, "kinetic_energy": "O 88%"}, {"frequency_cm-1": 369, "symmetry": "Bu (⊥ b)", "relative_intensity": 12, "raman_active": false, "kinetic_energy": "O 52%, Mn 25%, As 23%"}, {"frequency_cm-1": 378, "symmetry": "Au (∥ b)", "relative_intensity": 0, "raman_active": false, "kinetic_energy": "O 63%, Mn 19%, As 18%"}, {"frequency_cm-1": 381, "symmetry": "Bg", "relative_intensity": null, "raman_active": true, "kinetic_energy": "O 86%"}, {"frequency_cm-1": 381, "symmetry": "Ag", "relative_intensity": null, "raman_active": true, "kinetic_energy": "O 87%"}, {"frequency_cm-1": 395, "symmetry": "Bg", "relative_intensity": null, "raman_active": true, "kinetic_energy": "O 90%"}, {"frequency_cm-1": 428, "symmetry": "Ag", "relative_intensity": null, "raman_active": true, "kinetic_energy": "O 99%"}, {"frequency_cm-1": 433, "symmetry": "Bg", "relative_intensity": null, "raman_active": true, "kinetic_energy": "O 86%"}, {"frequency_cm-1": 435, "symmetry": "Au (∥ b)", "relative_intensity": 4, "raman_active": false, "kinetic_energy": "O 65%, Mn 32%"}, {"frequency_cm-1": 438, "symmetry": "Bg", "relative_intensity": null, "raman_active": true, "kinetic_energy": "O 100%"}, {"frequency_cm-1": 440, "symmetry": "Bu (⊥ b)", "relative_intensity": 25, "raman_active": false, "kinetic_energy": "O 67%, Mn 27%"}, {"frequency_cm-1": 447, "symmetry": "Ag", "relative_intensity": null, "raman_active": true, "kinetic_energy": "O 94%"}, {"frequency_cm-1": 495, "symmetry": "Au (∥ b)", "relative_intensity": 2, "raman_active": false, "kinetic_energy": "O 59%, Mn 32%"}, {"frequency_cm-1": 496, "symmetry": "Ag", "relative_intensity": null, "raman_active": true, "kinetic_energy": "O 79%, As 21%"}, {"frequency_cm-1": 498, "symmetry": "Bu (⊥ b)", "relative_intensity": 22, "raman_active": false, "kinetic_energy": "O 61%, Mn 36%"}, {"frequency_cm-1": 511, "symmetry": "Au (∥ b)", "relative_intensity": 14, "raman_active": false, "kinetic_energy": "O 57%, Mn 39%"}, {"frequency_cm-1": 525, "symmetry": "Bu (⊥ b)", "relative_intensity": 18, "raman_active": false, "kinetic_energy": "O 67%, Mn 31%"}, {"frequency_cm-1": 547, "symmetry": "Bg", "relative_intensity": null, "raman_active": true, "kinetic_energy": "O 88%"}, {"frequency_cm-1": 548, "symmetry": "Bu (⊥ b)", "relative_intensity": 22, "raman_active": false, "kinetic_energy": "O 57%, Mn 25%, As 18%"}, {"frequency_cm-1": 599, "symmetry": "Au (∥ b)", "relative_intensity": 0, "raman_active": false, "kinetic_energy": "O 62%, Mn 22%, As 15%"}, {"frequency_cm-1": 739, "symmetry": "Au (∥ b)", "relative_intensity": 100, "raman_active": false, "kinetic_energy": "O 85%, As 15%", "motion": "stretches As–O"}, {"frequency_cm-1": 745, "symmetry": "Ag", "relative_intensity": null, "raman_active": true, "kinetic_energy": "O 83%, As 17%", "motion": "stretches As–O"}, {"frequency_cm-1": 747, "symmetry": "Bu (⊥ b)", "relative_intensity": 46, "raman_active": false, "kinetic_energy": "O 86%", "motion": "stretches As–O"}, {"frequency_cm-1": 763, "symmetry": "Bg", "relative_intensity": null, "raman_active": true, "kinetic_energy": "O 85%", "motion": "stretches As–O"}, {"frequency_cm-1": 785, "symmetry": "Ag", "relative_intensity": null, "raman_active": true, "kinetic_energy": "O 87%", "motion": "stretches As–O"}, {"frequency_cm-1": 786, "symmetry": "Au (∥ b)", "relative_intensity": 0, "raman_active": false, "kinetic_energy": "O 85%", "motion": "stretches As–O"}, {"frequency_cm-1": 796, "symmetry": "Bu (⊥ b)", "relative_intensity": 52, "raman_active": false, "kinetic_energy": "O 84%, As 16%", "motion": "stretches As–O"}, {"frequency_cm-1": 828, "symmetry": "Au (∥ b)", "relative_intensity": 0, "raman_active": false, "kinetic_energy": "O 85%", "motion": "stretches As–O"}, {"frequency_cm-1": 831, "symmetry": "Bu (⊥ b)", "relative_intensity": 55, "raman_active": false, "kinetic_energy": "O 86%", "motion": "stretches As–O"}, {"frequency_cm-1": 834, "symmetry": "Bg", "relative_intensity": null, "raman_active": true, "kinetic_energy": "O 89%", "motion": "stretches As–O"}, {"frequency_cm-1": 871, "symmetry": "Ag", "relative_intensity": null, "raman_active": true, "kinetic_energy": "O 95%", "motion": "stretches As–O"}, {"frequency_cm-1": 882, "symmetry": "Au (∥ b)", "relative_intensity": 15, "raman_active": false, "kinetic_energy": "O 95%", "motion": "stretches As–O"}, {"frequency_cm-1": 884, "symmetry": "Bg", "relative_intensity": null, "raman_active": true, "kinetic_energy": "O 85%", "motion": "stretches As–O"}, {"frequency_cm-1": 890, "symmetry": "Bu (⊥ b)", "relative_intensity": 25, "raman_active": false, "kinetic_energy": "O 93%", "motion": "stretches As–O"}, {"frequency_cm-1": 896, "symmetry": "Ag", "relative_intensity": null, "raman_active": true, "kinetic_energy": "O 90%", "motion": "stretches As–O"}, {"frequency_cm-1": 913, "symmetry": "Bg", "relative_intensity": null, "raman_active": true, "kinetic_energy": "O 90%", "motion": "stretches As–O"}]}, "ground_state": {"method": "r²SCAN+U", "program": "dft", "energy_above_hull_meV_per_atom": 0, "magnetic_order": "ferromagnetic"}, "notes_on_the_results": {"notes": ["The Born charges, as means over directions and each element's atoms, are 3.38 for Mn, 4.28 for As and −1.92 for O. A line's dipole needn't follow from the mean Born charges, since their principal values run from 2.46 to 3.97 for Mn and from −3.54 to −0.96 for O."]}, "run_times": {"this_property": ["r²SCAN+U finite-difference Γ-point phonons with their ground state (24 atoms, 84 k-points, spin-polarised): 35 min on 16 vCPUs (AMD EPYC).", "r²SCAN+U single point with Berry-phase polarisation, 37 runs (24 atoms, 240 k-points, spin-polarised): 3.3 to 7.9 min each on 16 vCPUs (AMD EPYC), summing to 3.9 h.", "HSE06 single point (24 atoms, 36 k-points, spin-polarised): 6.2 min on 16 vCPUs (AMD EPYC).", "HSE06 DFPT permittivity and Born charges with their ground state (24 atoms, 36 k-points, spin-polarised): 57 min on 32 vCPUs (AMD EPYC).", "Together these used 104 vCPU-hours."]}}